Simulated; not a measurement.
{"formula": "C21H16N2O", "space_group": "Cc", "property": "Bader charges", "method": {"name": "r²SCAN+rVV10, with Bader's analysis of the density", "program": "our DFT code", "known_error": "In our tests on over 100 crystals, our DFT code's and VASP's mean charges of an element differed by 0.01 e in the median, and by about 0.3 e at most, in perchlorates, where our DFT code's match a calculation with all the electrons."}, "notes": ["Sites are numbered by element in the order of the structure's list, and are given only where an element's atoms differ by 0.05 e or more.", "A Bader charge is not an oxidation state: in a salt it's usually smaller, and in an alloy it also counts how the atoms share the space.", "Our own script averages the atoms' charges, and gives any maximum of the density on a bond between two like atoms of a non-metal or metalloid to those atoms."], "caution": "The crystal's structure or ground state is in some doubt; see the notes after the results.", "structure": {"cell": {"a": 32.643, "b": 4.624, "c": 9.741, "beta": 100.5}, "sites": [["C", "4a", 0, 0.0022, 0], ["C", "4a", 0.0148, 0.4385, 0.2032], ["C", "4a", 0.0397, 0.0948, 0.05], ["C", "4a", 0.0472, 0.3147, 0.1528], ["C", "4a", 0.1225, 0.1754, 0.8366], ["C", "4a", 0.1304, 0.3863, 0.9398], ["C", "4a", 0.1552, 0.0414, 0.7875], ["C", "4a", 0.1714, 0.4571, 0.9972], ["C", "4a", 0.1962, 0.1157, 0.8438], ["C", "4a", 0.2042, 0.32, 0.9507], ["C", "4a", 0.2603, 0.1388, 0.7507], ["C", "4a", 0.3171, 0.3175, 0.5526], ["C", "4a", 0.3245, 0.101, 0.6581], ["C", "4a", 0.3495, 0.4392, 0.5027], ["C", "4a", 0.3642, 0.0044, 0.7063], ["C", "4a", 0.3912, 0.349, 0.5518], ["C", "4a", 0.3986, 0.1227, 0.6548], ["C", "4a", 0.4248, 0.4688, 0.5015], ["C", "4a", 0.4394, 0.0295, 0.7031], ["C", "4a", 0.4656, 0.3755, 0.5497], ["C", "4a", 0.4731, 0.1512, 0.6537], ["H", "4a", 0.0204, 0.3915, 0.7814], ["H", "4a", 0.0658, -0.0029, 0.0123], ["H", "4a", 0.0788, 0.3858, 0.1915], ["H", "4a", 0.0907, 0.1163, 0.7923], ["H", "4a", 0.1048, 0.4947, 0.9753], ["H", "4a", 0.1492, 0.1193, 0.2052], ["H", "4a", 0.178, 0.3821, 0.5793], ["H", "4a", 0.2284, 0.2341, 0.274], ["H", "4a", 0.236, 0.3678, 0.9986], ["H", "4a", 0.2914, 0.239, 0.2295], ["H", "4a", 0.2854, 0.3794, 0.5103], ["H", "4a", 0.3436, 0.3954, 0.9223], ["H", "4a", 0.3698, 0.1633, 0.2852], ["H", "4a", 0.4192, 0.3604, 0.9238], ["H", "4a", 0.445, 0.1413, 0.2808], ["H", "4a", 0.4942, 0.3317, 0.9226], ["O", "4a", 0.2608, 0.4069, 0.7508], ["N", "4a", 0.2295, 0.0177, 0.2934], ["N", "4a", 0.2907, 0.0234, 0.2077]], "relaxed_in": "r²SCAN+rVV10", "starting_structure": "a measured one from the Crystallography Open Database"}, "values": {"mean_charges_e": {"C": 0.1, "H": 0.11, "O": -1.29, "N": -1.32}, "charges_of_unlike_sites_e": {"C1": -0.04, "C2": -0.05, "C3": -0.05, "C4": -0.05, "C5": -0.05, "C6": -0.05, "C7": -0.03, "C8": -0.04, "C9": 0.38, "C10": -0.02, "C11": 1.98, "C12": -0.03, "C13": 0.39, "C14": -0.04, "C15": -0.02, "C16": -0.02, "C17": -0.01, "C18": -0.04, "C19": -0.04, "C20": -0.02, "C21": -0.02, "H1": 0.06, "H2": 0.04, "H3": 0.05, "H4": 0.05, "H5": 0.04, "H6": 0.06, "H7": 0.06, "H8": 0.49, "H9": 0.07, "H10": 0.49, "H11": 0.07, "H12": 0.06, "H13": 0.07, "H14": 0.06, "H15": 0.06, "H16": 0.06}, "mean_basin_volumes_Å3": {"C": 10.4, "H": 6.2, "O": 15.6, "N": 14.0}}, "ground_state": {"method": "r²SCAN+rVV10", "program": "our DFT code", "energy_above_hull_meV_per_atom": 152, "magnetic_order": "none"}, "notes_on_the_results": {"notes": ["The remaining notes are on the crystal's structure and ground state.", "Its volume ends 6% smaller than in the measured structure from which it began. The calculation leaves out thermal and zero-point expansion.", "In our tests on crystals of molecules, so narrow a gap in r²SCAN+rVV10 was typically 25 to 40% narrower than HSE06's, which may itself be too narrow."]}, "run_times": {"this_property": ["Our DFT code, r²SCAN+rVV10 single point with Bader charges (80 atoms, 60 k-points): 51 s on 16 vCPUs (AMD EPYC)."]}}